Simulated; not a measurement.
{"formula": "C13H12HgN8", "space_group": "P-1", "property": "refractive index and optical absorption", "method": {"name": "r²SCAN+rVV10 by independent particles, moved to HSE06's gap, without excitons, local fields, phonons or spin–orbit coupling", "program": "dft", "known_error": "In our tests on three crystals of molecules or rare-gas atoms the refractive index was 6 to 9% too high, partly because their relaxed cells are denser than the measured ones."}, "notes": ["Local fields, which are strong in a molecule or a molecular ion, would lower the index most along its bonds, and can halve the birefringence. If p, d or f levels of Hg form a band edge, spin–orbit coupling mixes them, which can brighten a weak or forbidden transition, though not one that parity forbids, and can shrink the spread between polarisations.", "The onsets rest on HSE06's gap, which is too narrow in such crystals, and leave out excitons, which lower a real edge and so take back much of that error, or reverse it. In our two tests, that gap lay 0.3 and 0.4 eV above the measured edge of absorption.", "Coordinates of k are in the reciprocal axes of the conventional cell.", "The remaining notes are on the crystal's structure and ground state.", "r²SCAN makes azides too stable beside N₂. So an azide can seem stable though the real one would release energy by giving off N₂."], "caution": "The crystal's structure or ground state is in some doubt; see the notes after the results.", "structure": {"cell": {"a": 6.55, "b": 10.319, "c": 11.632, "alpha": 70.42, "beta": 69.34, "gamma": 75.16}, "sites": [["Hg", "2i", 0.2124, 0.1111, 0.4834], ["C", "2i", 0.1816, 0.3984, 0.218], ["C", "2i", 0.196, 0.4765, 0.0935], ["C", "2i", 0.2026, 0.0755, 0.7664], ["C", "2i", 0.219, 0.4519, 0.303], ["C", "2i", 0.231, 0.1075, 0.8659], ["C", "2i", 0.2419, 0.2987, 0.6351], ["C", "2i", 0.2467, 0.3982, 0.5111], ["C", "2i", 0.2465, 0.6114, 0.0496], ["C", "2i", 0.2678, 0.2408, 0.847], ["C", "2i", 0.2736, 0.3378, 0.7304], ["C", "2i", 0.2584, 0.6965, 0.9157], ["C", "2i", 0.2661, 0.5884, 0.2605], ["C", "2i", 0.28, 0.6656, 0.1357], ["N", "2i", 0.1655, 0.0053, 0.3652], ["N", "2i", 0.2242, 0.048, 0.2509], ["N", "2i", 0.2084, 0.3637, 0.4255], ["N", "2i", 0.208, 0.1692, 0.6544], ["N", "2i", 0.2764, 0.0836, 0.1408], ["N", "2i", 0.2787, 0.6887, 0.5613], ["N", "2i", 0.326, 0.778, 0.5822], ["N", "2i", 0.3754, 0.8686, 0.6039], ["H", "2i", 0.0973, 0.7592, 0.9104], ["H", "2i", 0.1403, 0.2943, 0.2513], ["H", "2i", 0.1691, 0.4319, 0.0288], ["H", "2i", 0.1795, 0.9726, 0.7737], ["H", "2i", 0.227, 0.0295, 0.956], ["H", "2i", 0.2827, 0.5002, 0.4987], ["H", "2i", 0.2917, 0.2672, 0.9234], ["H", "2i", 0.2984, 0.4439, 0.7111], ["H", "2i", 0.2897, 0.6353, 0.3247], ["H", "2i", 0.305, 0.6309, 0.851], ["H", "2i", 0.3167, 0.7711, 0.104], ["H", "2i", 0.3781, 0.7679, 0.8801]], "relaxed_in": "r²SCAN+rVV10", "starting_structure": "a measured one from the Crystallography Open Database"}, "values": {"refractive_index_at_long_wavelengths": 1.98, "electronic_permittivity": 3.94, "refractive_index_at_589_nm": 2.12, "refractive_index_at_589_nm_by_polarisation": {"at 31° from a": 1.69, "at 11° from b": 2.09, "at 20° from c": 2.5}, "birefringence_at_long_wavelengths": 0.654, "birefringence_at_589_nm": 0.814, "abbe_number": 7.3, "onset_of_direct_absorption_at_1_per_μm_eV": 2.83, "onset_above_band_gap_eV": 0.04, "onset_of_direct_absorption_at_10_per_μm_eV": 3.3, "direct_absorption_at_589_nm_per_μm": 0, "efficiency_of_an_ideal_solar_cell_0.5_μm_thick_by_direct_absorption_percent": 6.4}, "ground_state": {"method": "r²SCAN+rVV10", "program": "dft", "energy_above_hull_meV_per_atom": 318, "magnetic_order": "none"}, "notes_on_the_results": {"notes": ["Every transition is moved up by 0.81 eV, which makes the least direct gap 2.83 eV, as in HSE06. The band gap in HSE06 is 2.79 eV, and without phonons nothing is absorbed between the two.", "The transition across r²SCAN+rVV10's least direct gap, at a point near k = (−0.29, 0.36, 0.32), is weak: its Kane energy 2|p|²/m is 0.03 eV, as a mean over polarisations. The first transition at that point whose mean Kane energy is 1 eV or more lies 0.60 eV higher.", "Some polarisation reaches 1 per μm at 2.83 eV, and at 2.92 eV all of them do, a spread of 0.09 eV. The first polarisation lies at 48° from a and the last at 18° from b, 86° apart.", "Up to 10 eV, the mean ε₂, smoothed by 0.1 eV, has peaks of 5.0 at 3.4 eV, 3.5 at 3.8 eV, 2.3 at 5.0 eV and 5.4 at 6.5 eV.", "Sunlight (AM1.5G) offers 3.2 mA/cm² above the band gap of 2.79 eV, of which a film 500 nm thick on a mirror, with no reflection at its front, absorbs 2.8. With only the radiative loss of a perfect absorber with that gap, a film's efficiency would be 6.4%.", "The remaining notes are on the crystal's structure and ground state.", "Its volume ends 5% smaller than in the measured structure from which it began. The calculation leaves out thermal and zero-point expansion.", "In our tests on crystals of molecules, so narrow a gap in r²SCAN+rVV10 was typically 25 to 40% narrower than HSE06's, which may itself be too narrow."]}, "run_times": {"this_property": ["HSE06 single point with band energies (68 atoms, 18 k-points, bands at 8 k-points): 44 s on 32 vCPUs (AMD EPYC).", "r²SCAN+rVV10 single point with independent-particle optics (68 atoms, 32 k-points, 289 bands, k·p interpolation between the k-points): 85 s on 16 vCPUs (Intel Xeon).", "r²SCAN+rVV10 single point with independent-particle optics (68 atoms, 32 k-points, 1 k-point for the optics, 88 empty bands): 74 s on 16 vCPUs (Intel Xeon).", "Together these used 66 vCPU-minutes."]}}